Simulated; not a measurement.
{"formula": "Ba2Ag3AlSn4", "space_group": "P-4m2", "property": "surface energy and work function", "of": {"face": "(0 0 1)", "terminations": ["Ba, with Sn at 1.39 Å beneath it as cut", "Ag, with 2 Sn at 1.66 Å beneath it as cut"]}, "method": {"name": "r²SCAN on a slab", "program": "dft", "known_error": "In our r²SCAN tests, work functions were 0.2 eV too low on average and up to 0.7 (37 faces of 16 crystals), and five elements' mean surface energies within 21% of measurement; compounds' are untested."}, "notes": ["The surface stress is rough: in our test on one face of a metal, it went from 0.8 to 1.9 N/m with the mesh and the thickness.", "The cut breaks 18.1 Ba–Ag (3.60 Å), 18.1 Ba–Sn (3.86 Å) and 4.5 Ag–Sn (2.78 Å) bonds per nm², for the two new faces together.", "The slab's two sides differ, so its energy and stress are their means, and any pair of numbers is in the order of the terminations.", "The slab is bare and stoichiometric. A learned potential (PET-OMat) chose its cut and starting positions, from which r²SCAN relaxed it, with its middle held. A reconstruction may have been missed, and no other thickness was tried.", "The values leave out spin–orbit coupling."], "structure": {"cell": {"a": 4.7, "c": 12.071}, "sites": [["Ba", "2g", 0, 0.5, 0.2464], ["Ag", "1a", 0, 0, 0], ["Ag", "2g", 0, 0.5, 0.638], ["Al", "1b", 0.5, 0.5, 0], ["Sn", "1c", 0.5, 0.5, 0.5], ["Sn", "1d", 0, 0, 0.5], ["Sn", "2g", 0, 0.5, 0.8686]], "relaxed_in": "r²SCAN", "starting_structure": "a calculated one from the Alexandria database", "slab": {"atoms": 10, "thickness_A": 12.1, "surface_cell": {"a": 4.7, "b": 4.7, "gamma": 90.0}}}, "values": {"mean_surface_energy_J_per_m2": 0.77, "work_function_eV": [1.84, 4.02], "mean_tensile_surface_stress_averaged_over_directions_N_per_m": -0.1, "outer_atoms_move_out_from_slab_middle_A": [{"Ba": -0.32}, {"Ag": -0.19}]}, "ground_state": {"method": "r²SCAN", "program": "dft", "energy_above_hull_meV_per_atom": 15, "magnetic_order": "none"}, "notes_on_the_results": {"notes": ["Another cut of this face gives 0.9 J/m², as the mean of its two sides."]}, "run_times": {"this_property": ["The learned potential PET-OMat, first guess at the structure, which DFT may not use (10 atoms): 6 s on 4 vCPUs (AMD EPYC).", "The learned potential PET-OMat, screening and relaxations of candidate slabs, 3 runs (at most 112 atoms): from 25 s (1 face) to 5.3 min (13 faces) on 16 vCPUs, summing to 6.2 min.", "r²SCAN relaxation in a fixed cell, 4 runs (cell with vacuum): from 18 s (10 atoms, 64 k-points, 4 steps) to 3.3 min (40 atoms, 18 k-points, 8 steps) on 16 vCPUs (Intel Xeon), summing to 6.0 min.", "r²SCAN single point, 7 runs: from 12 s (10 atoms, 864 k-points) to 2.2 min (40 atoms, 36 k-points, cell with vacuum) on 16 vCPUs (Intel Xeon), summing to 6.6 min.", "r²SCAN single point (10 atoms, 144 k-points, cell with vacuum): 74 s on 4 vCPUs (Intel Xeon).", "Together these used 5.1 vCPU-hours.", "These runs were for 4 cuts of its faces together."]}}